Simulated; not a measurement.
{"formula": "SrGaGe", "space_group": "P6_3/mmc", "property": "plasma frequency and Fermi velocity", "method": {"name": "r²SCAN", "program": "The DFT code and BoltzTraP2 26.3.1", "known_error": "In our tests on 28 metals, its plasma frequencies missed the measured ones by 13% in the median and were mostly too high, most of all in the magnets Fe and FeSn, at 1.7 and 2.6 times the measured."}, "notes": ["BoltzTraP2 interpolated the bands from 384 irreducible k-points. The sums over the Fermi surface are at 300 K, without spin–orbit coupling. The plasma frequency is Drude's, unscreened. All electrons are taken to have one mean free path λ, which isn't calculated. Correlations that make electrons heavier are left out."], "caution": "The crystal's structure or ground state is in some doubt; see the notes after the results.", "values": {"plasma_frequency_eV": 2.83, "rms_fermi_velocity_1e5_m_per_s": 4.76, "resistivity_times_mean_free_path_1e-16_ohm_m2": 30.4, "lowest_plasma_frequency_eV": 2.44, "highest_plasma_frequency_eV": 3.47, "resistivity_times_mean_free_path_along_best_axis_1e-16_ohm_m2": 23.0, "resistivity_times_mean_free_path_along_worst_axis_1e-16_ohm_m2": 36.3}, "structure": {"cell": {"a": 4.256, "c": 19.039}, "sites": [["Sr", "2a", 0, 0, 0], ["Sr", "2b", 0, 0, 0.25], ["Ga", "4f", "1/3", "2/3", 0.1437], ["Ge", "4f", "1/3", "2/3", 0.6122]], "relaxed_in": "r²SCAN", "starting_structure": "a calculated one from the Materials Project"}, "ground_state": {"method": "r²SCAN", "program": "dft", "energy_above_hull_meV_per_atom": 0, "magnetic_order": "none"}, "notes_on_the_results": {"notes": ["The plasma frequency is 2.44 eV in the ab plane and 3.47 along c, with a root mean square of 2.83.", "The resistivity times λ is 36.3 × 10⁻¹⁶ Ω m² in the ab plane and 23.0 along c, with a harmonic mean of 30.4.", "The remaining notes are on the crystal's structure and ground state.", "Learned potentials relaxed some other structures of this formula and put them higher, and DFT didn't calculate them, so one may still be lower."]}, "run_times": {"this_property": ["r²SCAN single point with band energies (12 atoms, 162 k-points, bands at 32 k-points): 19 s on 4 vCPUs (AMD EPYC).", "r²SCAN single point with band energies, 6 runs (12 atoms, 162 k-points): from 10 s (bands at 90 k-points) to 24 s (bands at 320 k-points) on 16 vCPUs (AMD EPYC), summing to 1.7 min.", "BoltzTraP2, band interpolation and Boltzmann transport, 4 runs (12 atoms, 4 bands): from 2 s (32 irreducible k-points) to 4 s (384 irreducible k-points) on 4 vCPUs (AMD EPYC), summing to 11 s.", "Together these used 29 vCPU-minutes."]}}